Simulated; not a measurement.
{"material": "amorphous Si₅₅Al₃₄Mg₁₁ oxide", "nominal_atomic_percent": {"Al": 12.5, "Mg": 4.04, "O": 63.24, "Si": 20.22}, "how_its_cells_were_made": "The learned potential PET-MAD-S 1.6 cooled 6 melts of about 99 atoms (starting temperature 4000 to 4200 K) at 88 to 93 K/ps, with its pressure corrected to DFT's, to 45% of their starting temperature, and then to 300 K in a few ps. VASP, in r²SCAN+rVV10 without spin, then relaxed each glass's atoms and volume at 0 K. Springs kept the hot anions from pairing. So fast a quench leaves more disorder than a real glass has, and the composition may really crystallise or unmix.", "cell": "Number 3 of 6. One cell's values scatter about the glass's.", "atoms_in_the_cell": {"Al": 12, "Mg": 4, "O": 62, "Si": 20}, "structure": {"method": "A learned potential's quench, last relaxed in r²SCAN+rVV10 by our DFT code.", "cubic_cell_side_angstrom": 10.703, "positions_angstrom": {"Al": [[6.19, 8.1, 6.07], [9.7, 2.09, 9.33], [3.0, 1.91, 5.78], [1.08, 10.15, 8.95], [8.41, 6.03, 7.65], [10.66, 3.96, 0.79], [2.73, 8.31, 10.22], [3.49, 0.01, 1.63], [0.6, 0.58, 3.51], [3.32, 5.62, 2.89], [5.4, 0.35, 6.84], [2.24, 10.19, 6.15]], "Mg": [[0.2, 6.69, 9.11], [0.2, 1.58, 6.31], [8.53, 1.52, 1.2], [3.1, 3.43, 1.16]], "O": [[10.54, 2.08, 4.36], [5.85, 0.26, 5.18], [10.2, 0.95, 1.99], [8.83, 8.58, 3.05], [7.22, 8.83, 4.91], [6.22, 3.14, 9.8], [10.31, 7.41, 5.02], [7.56, 6.23, 3.33], [4.66, 0.45, 2.78], [4.97, 5.02, 8.34], [6.77, 1.28, 7.44], [2.95, 2.25, 8.88], [0.12, 7.07, 2.57], [1.78, 0.34, 1.95], [0.34, 9.6, 3.86], [4.85, 7.25, 5.57], [2.81, 10.31, 9.56], [1.77, 2.79, 6.68], [0.97, 10.64, 7.29], [3.63, 1.44, 0.55], [2.59, 8.58, 5.84], [3.54, 7.05, 9.34], [8.88, 6.76, 9.25], [2.76, 6.38, 4.32], [8.22, 7.17, 1.05], [6.65, 5.73, 10.23], [7.29, 7.46, 7.34], [6.27, 8.43, 2.27], [3.99, 9.13, 0.96], [6.93, 8.39, 9.8], [1.11, 8.46, 9.28], [10.21, 3.99, 2.45], [6.12, 2.6, 3.22], [8.39, 3.72, 4.19], [7.4, 0.33, 3.12], [2.32, 4.86, 8.38], [3.99, 3.99, 2.97], [0.22, 5.64, 0.2], [8.48, 0.34, 5.6], [6.01, 4.69, 4.71], [1.92, 7.64, 0.89], [9.39, 2.97, 0.12], [1.92, 5.18, 1.96], [8.33, 9.87, 7.98], [7.59, 4.58, 8.06], [6.51, 1.35, 1.0], [1.26, 2.69, 0.85], [5.81, 9.36, 7.41], [0.39, 3.13, 8.87], [0.28, 0.63, 10.12], [3.71, 4.62, 10.58], [3.64, 0.52, 6.75], [4.45, 6.6, 2.01], [10.69, 4.67, 4.97], [4.33, 2.78, 5.26], [8.38, 5.75, 5.72], [1.91, 0.76, 4.88], [9.43, 1.59, 7.63], [8.07, 1.15, 9.83], [3.88, 8.66, 3.54], [5.23, 0.75, 9.37], [10.21, 6.06, 7.28]], "Si": [[1.85, 3.31, 8.24], [7.54, 5.07, 4.44], [3.64, 1.04, 9.68], [7.66, 6.97, 10.29], [10.0, 3.58, 3.94], [3.49, 7.7, 4.85], [10.32, 8.21, 3.59], [7.27, 10.41, 4.66], [1.05, 6.43, 1.41], [6.52, 1.59, 10.02], [0.73, 1.17, 0.94], [5.09, 3.51, 4.07], [6.06, 1.13, 2.58], [7.13, 8.83, 8.28], [10.09, 5.98, 5.67], [6.34, 4.59, 9.08], [7.66, 7.62, 2.5], [8.21, 0.63, 7.2], [3.65, 5.44, 9.24], [4.66, 8.16, 2.18]]}}, "density": {"method": "The volume that VASP's r²SCAN+rVV10 gave after the learned potential's quench.", "known_error": "It was 4% from the measured density (root mean square) in 45 oxide glasses and dense films.", "g_per_cm3": 2.67}, "thermal_conductivity": {"method": "Calculated by the harmonic theory of Allen and Feldman, in r²SCAN+rVV10 without spin, by our plane-wave PAW DFT code. That relaxed the cell's atoms again at its volume, to 0.003 eV/Å, and found its force constants by perturbation theory, at 500 eV and Γ. They were interpolated to 4×4×4 wavevectors, with the long-ranged forces of the Born charges. A mode's diffusivity sums its couplings to the others by the heat flux, and we gave that sum's delta function a Gaussian's standard deviation of 1.5 meV, which is four spacings of the lower half of the modes. The modes have Bose–Einstein statistics, and the structure is frozen at every temperature. Anharmonicity, the long free paths of sound waves, any electrons' heat and a film's interfaces are left out.", "known_error": "It usually reads low, and it failed its check on films. For about 55 bulk oxide glasses at room temperature, it gave a median 0.8 of the measured value, and 0.65 to 1.1 for eight in ten. About a quarter of those were measured as diffusivities, which we multiplied by our own heat capacities. For 19 oxide and nitride films the median was 0.8 too, but that range was 0.5 to 1.6, and it predicted the changes between one laboratory's films no better than assuming none. In–Zn and In–Ga–Zn oxides read 0.45 to 0.75, and no oxide of Hf or Zr could be checked. Other temperatures are nearly unchecked, and the cold values can be much lower still, as Si₃N₄'s was at 100 K.", "at_300_k_w_per_m_k": 0.983, "along_x_y_and_z_at_300_k_w_per_m_k": [0.958, 0.984, 1.01], "by_temperature_w_per_m_k": {"100 K": 0.447, "150 K": 0.651, "200 K": 0.798, "250 K": 0.904, "300 K": 0.983, "400 K": 1.09, "500 K": 1.15, "600 K": 1.2}}, "dielectric_response": {"method": "Perturbation theory in r²SCAN+rVV10 by our DFT code, on a shifted 2×2×2 mesh, with the ions' part from the harmonic modes at Γ. One soft mode can dominate that part in a cell.", "known_error": "These weren't themselves checked against measurements. In 356 oxide cells both constants were a median 2% above those of a method in VASP, whose static constant erred by about 25% against measured oxides. That one was 1.6 to 1.8 times too high for five of nine films with much La or Zr, and only 0.4 to 0.6 of the four highest measured constants, those of Nb₂O₅, SrTa₂O₆, LaLuO₃ and a bismuth borate.", "electronic_dielectric_constant": 2.46, "static_dielectric_constant": 5.94, "mean_born_charges_e": {"Al": 2.7, "Mg": 2.09, "O": -1.68, "Si": 3.17}}, "run_times": ["r²SCAN+rVV10 relaxation, perturbation theory with a field and Allen–Feldman sums in our DFT code (98 atoms): 377 s on 16 vCPUs (AMD EPYC)."]}